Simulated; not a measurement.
{"material": "amorphous Ti₀.₆Sc₀.₄O₁.₈ on 4H-SiC", "family": "amorphous insulators on GaN and silicon carbide", "design": {"channel": "4H-SiC", "host": "Ti", "guest": "Sc", "share": 0.4, "nitrogen": 0}, "what": "one periodic stack of amorphous Ti₀.₆Sc₀.₄O₁.₈ and 4H-SiC(0001), with two interfaces", "formula": "Sc14Ti21C120H24O75Si120", "method": "Quenched from the melt with the learned potential PET-MAD, and partly relaxed in r²SCAN with the channel's inner planes held. The barriers use this stack's line-up, HSE06 edges for the channel, and dielectric-dependent PBE0 edges for the vibrating glass. The channel is two mirrored halves, whose backs are capped with hydrogen and face each other across a gap.", "check_against_measurements": {"summary": "Barriers for holes were compared with 18 photoemission values from three groups, mostly of simple oxides on GaN. A change of insulator within one group's values was 0.63 eV off, against 1.03 eV for predicting no change, but among the metal oxides alone it was hardly better than predicting no change. Barriers for electrons failed the same check (1.6 eV off, no better than no change), and oxynitrides, the interface's own dipole and the other properties are unchecked.", "properties": {"barrier for holes": {"bar": "missed, with an error in a change of 0.63 eV, where 0.5 was allowed and predicting no change gives 1.03", "least_change_taken_as_resolved": "0.65 eV"}}, "failed": {"barrier for electrons": "an error in a change of 1.63 eV, against a bar of 0.50 and 1.60 for predicting no change"}}, "known_limit": "Against 12 measured cases on GaN and SiC, ten of this method's conduction edges were within about 0.8 eV, as often high as low. MgO's was about 3 eV too low, and that of an oxide of Al and Ti 1.5 eV too high. So a change in the barrier for electrons between insulators was no better than predicting none.", "caveats": ["By our own rule, a cell is partly crystallised if its cations' strongest Bragg peak is over half a perfect crystal's. Glassy ones have 0.15 to 0.4 of it, and some lie between.", "The hybrid's gaps of these glasses can miss those of real films by about 2 eV either way. Silica's is 9.9 eV against a measured 8.9 (Afanas'ev and Stesmans, 2000), and MgO's barriers on GaN are 2.3 eV for holes and 0.1 for electrons, against a measured 1.2 and 2.8 (Supardan and colleagues, 2019)."], "quench_ps": 14.4, "partly_crystallised": false, "strongest_bragg_peak_of_the_cations": 0.426, "barriers_ev": {"electrons": -0.163, "holes": 1.974}, "r2scan_gap_at_one_k_point_ev": 1.697, "largest_force_left_ev_angstrom": 0.115, "structure_from_learned_potential": {"lattice_angstrom": [[9.228, 5.328, 0.0], [-9.228, 5.328, 0.0], [0.0, 0.0, 43.697]], "sites_fractional": [["Si", 0.9977, 0.5025, 0.6274], ["Si", 0.1659, 0.833, 0.6276], ["Si", 0.0004, 0.0008, 0.6275], ["Si", 0.1644, 0.3326, 0.628], ["Si", 0.3306, 0.6652, 0.6281], ["Si", 0.3323, 0.1672, 0.6287], ["Si", 0.4977, 0.4982, 0.6276], ["Si", 0.6659, 0.8327, 0.6266], ["Si", 0.5019, 0.9965, 0.6275], ["Si", 0.6651, 0.3316, 0.6272], ["Si", 0.8328, 0.6683, 0.6264], ["Si", 0.8333, 0.1676, 0.6273], ["C", 0.1647, 0.6668, 0.613], ["C", 0.3343, 0.9998, 0.6143], ["C", 0.1659, 0.1667, 0.6131], ["C", 0.3305, 0.4987, 0.6134], ["C", 0.4988, 0.8303, 0.6126], ["C", 0.4984, 0.3316, 0.6131], ["C", 0.6655, 0.6661, 0.613], ["C", 0.8338, 0.001, 0.613], ["C", 0.6663, 0.1646, 0.6129], ["C", 0.8317, 0.5007, 0.6127], ["C", 0.001, 0.8351, 0.6128], ["C", 0.999, 0.3351, 0.6136], ["Si", 0.1662, 0.6666, 0.5698], ["Si", 0.3336, 0.0001, 0.5702], ["Si", 0.1667, 0.1668, 0.5699], ["Si", 0.3325, 0.4996, 0.57], ["Si", 0.4997, 0.8326, 0.5696], ["Si", 0.4994, 0.3327, 0.5699], ["Si", 0.6662, 0.6664, 0.5696], ["Si", 0.8335, 0.0004, 0.5696], ["Si", 0.6664, 0.166, 0.5697], ["Si", 0.8331, 0.5002, 0.5696], ["Si", 0.0005, 0.8338, 0.5696], ["Si", 0.9999, 0.3339, 0.5699], ["C", 0.1667, 0.5, 0.5552], ["C", 0.3333, 0.8333, 0.5552], ["C", 0.1667, 1.0, 0.5552], ["C", 0.3333, 0.3333, 0.5552], ["C", 0.5, 0.6667, 0.5552], ["C", 0.5, 0.1667, 0.5552], ["C", 0.6667, 0.5, 0.5552], ["C", 0.8333, 0.8333, 0.5552], ["C", 0.6667, 1.0, 0.5552], ["C", 0.8333, 0.3333, 0.5552], ["C", 0.0, 0.6667, 0.5552], ["C", 0.0, 0.1667, 0.5552], ["Si", 0.1667, 0.5, 0.5119], ["Si", 0.3333, 0.8333, 0.5119], ["Si", 0.1667, 1.0, 0.5119], ["Si", 0.3333, 0.3333, 0.5119], ["Si", 0.5, 0.6667, 0.5119], ["Si", 0.5, 0.1667, 0.5119], ["Si", 0.6667, 0.5, 0.5119], ["Si", 0.8333, 0.8333, 0.5119], ["Si", 0.6667, 1.0, 0.5119], ["Si", 0.8333, 0.3333, 0.5119], ["Si", 0.0, 0.6667, 0.5119], ["Si", 0.0, 0.1667, 0.5119], ["C", 0.1667, 0.6667, 0.4975], ["C", 0.3333, 0.0, 0.4975], ["C", 0.1667, 0.1667, 0.4975], ["C", 0.3333, 0.5, 0.4975], ["C", 0.5, 0.8333, 0.4975], ["C", 0.5, 0.3333, 0.4975], ["C", 0.6667, 0.6667, 0.4975], ["C", 0.8333, 0.0, 0.4975], ["C", 0.6667, 0.1667, 0.4975], ["C", 0.8333, 0.5, 0.4975], ["C", 0.0, 0.8333, 0.4975], ["C", 0.0, 0.3333, 0.4975], ["Si", 0.1667, 0.6667, 0.4543], ["Si", 0.3333, 0.0, 0.4543], ["Si", 0.1667, 0.1667, 0.4543], ["Si", 0.3333, 0.5, 0.4543], ["Si", 0.5, 0.8333, 0.4543], ["Si", 0.5, 0.3333, 0.4543], ["Si", 0.6667, 0.6667, 0.4543], ["Si", 0.8333, 0.0, 0.4543], ["Si", 0.6667, 0.1667, 0.4543], ["Si", 0.8333, 0.5, 0.4543], ["Si", 0.0, 0.8333, 0.4543], ["Si", 0.0, 0.3333, 0.4543], ["C", 1.0, 0.5, 0.44], ["C", 0.1667, 0.8333, 0.44], ["C", 0.0, 0.0, 0.44], ["C", 0.1667, 0.3333, 0.44], ["C", 0.3333, 0.6667, 0.44], ["C", 0.3333, 0.1667, 0.44], ["C", 0.5, 0.5, 0.44], ["C", 0.6667, 0.8333, 0.44], ["C", 0.5, 1.0, 0.44], ["C", 0.6667, 0.3333, 0.44], ["C", 0.8333, 0.6667, 0.44], ["C", 0.8333, 0.1667, 0.44], ["Si", 1.0, 0.5, 0.3967], ["Si", 0.1667, 0.8333, 0.3967], ["Si", 0.0, 0.0, 0.3967], ["Si", 0.1667, 0.3333, 0.3967], ["Si", 0.3333, 0.6667, 0.3967], ["Si", 0.3333, 0.1667, 0.3967], ["Si", 0.5, 0.5, 0.3967], ["Si", 0.6667, 0.8333, 0.3967], ["Si", 0.5, 1.0, 0.3967], ["Si", 0.6667, 0.3333, 0.3967], ["Si", 0.8333, 0.6667, 0.3967], ["Si", 0.8333, 0.1667, 0.3967], ["C", 0.1667, 0.6667, 0.3822], ["C", 0.3333, 0.0, 0.3822], ["C", 0.1667, 0.1667, 0.3822], ["C", 0.3333, 0.5, 0.3822], ["C", 0.5, 0.8333, 0.3822], ["C", 0.5, 0.3333, 0.3822], ["C", 0.6667, 0.6667, 0.3822], ["C", 0.8333, 0.0, 0.3822], ["C", 0.6667, 0.1667, 0.3822], ["C", 0.8333, 0.5, 0.3822], ["C", 0.0, 0.8333, 0.3822], ["C", 0.0, 0.3333, 0.3822], ["H", 0.1667, 0.6667, 0.3577], ["H", 0.3333, 0.0, 0.3577], ["H", 0.1667, 0.1667, 0.3577], ["H", 0.3333, 0.5, 0.3577], ["H", 0.5, 0.8333, 0.3577], ["H", 0.5, 0.3333, 0.3577], ["H", 0.6667, 0.6667, 0.3577], ["H", 0.8333, 0.0, 0.3577], ["H", 0.6667, 0.1667, 0.3577], ["H", 0.8333, 0.5, 0.3577], ["H", 0.0, 0.8333, 0.3577], ["H", 0.0, 0.3333, 0.3577], ["Si", 0.0024, 0.502, 0.9994], ["Si", 0.1717, 0.8334, 0.9984], ["Si", 0.0032, 0.0047, 0.9985], ["Si", 0.1709, 0.3342, 0.9996], ["Si", 0.3335, 0.6651, 0.0006], ["Si", 0.3308, 0.1637, 0.9993], ["Si", 0.5021, 0.5044, 0.0016], ["Si", 0.6668, 0.8332, 0.9999], ["Si", 0.5008, 0.0042, 0.9989], ["Si", 0.6682, 0.3338, 0.9998], ["Si", 0.8318, 0.6673, 0.9987], ["Si", 0.8301, 0.1658, 0.9991], ["C", 0.1677, 0.6675, 0.0144], ["C", 0.3334, 0.9996, 0.0141], ["C", 0.1679, 0.1676, 0.0146], ["C", 0.3339, 0.5004, 0.0154], ["C", 0.5003, 0.8355, 0.0133], ["C", 0.4994, 0.3331, 0.0132], ["C", 0.6692, 0.669, 0.0153], ["C", 0.8343, 0.0007, 0.0133], ["C", 0.6663, 0.1673, 0.0148], ["C", 0.835, 0.502, 0.0134], ["C", 0.0026, 0.8345, 0.0118], ["C", 0.0009, 0.3333, 0.0128], ["Si", 0.1667, 0.6671, 0.0575], ["Si", 0.3332, 0.9997, 0.0573], ["Si", 0.1669, 0.1668, 0.0575], ["Si", 0.3331, 0.4999, 0.058], ["Si", 0.5001, 0.834, 0.0571], ["Si", 0.4996, 0.3328, 0.0572], ["Si", 0.6674, 0.6673, 0.0579], ["Si", 0.8336, 0.0002, 0.0571], ["Si", 0.6664, 0.1665, 0.0576], ["Si", 0.8337, 0.5005, 0.0572], ["Si", 0.0006, 0.8336, 0.0566], ["Si", 0.0001, 0.3333, 0.0569], ["C", 0.1667, 0.5, 0.0719], ["C", 0.3333, 0.8333, 0.0719], ["C", 0.1667, 1.0, 0.0719], ["C", 0.3333, 0.3333, 0.0719], ["C", 0.5, 0.6667, 0.0719], ["C", 0.5, 0.1667, 0.0719], ["C", 0.6667, 0.5, 0.0719], ["C", 0.8333, 0.8333, 0.0719], ["C", 0.6667, 1.0, 0.0719], ["C", 0.8333, 0.3333, 0.0719], ["C", 0.0, 0.6667, 0.0719], ["C", 0.0, 0.1667, 0.0719], ["Si", 0.1667, 0.5, 0.1152], ["Si", 0.3333, 0.8333, 0.1152], ["Si", 0.1667, 1.0, 0.1152], ["Si", 0.3333, 0.3333, 0.1152], ["Si", 0.5, 0.6667, 0.1152], ["Si", 0.5, 0.1667, 0.1152], ["Si", 0.6667, 0.5, 0.1152], ["Si", 0.8333, 0.8333, 0.1152], ["Si", 0.6667, 1.0, 0.1152], ["Si", 0.8333, 0.3333, 0.1152], ["Si", 0.0, 0.6667, 0.1152], ["Si", 0.0, 0.1667, 0.1152], ["C", 0.1667, 0.6667, 0.1297], ["C", 0.3333, 0.0, 0.1297], ["C", 0.1667, 0.1667, 0.1297], ["C", 0.3333, 0.5, 0.1297], ["C", 0.5, 0.8333, 0.1297], ["C", 0.5, 0.3333, 0.1297], ["C", 0.6667, 0.6667, 0.1297], ["C", 0.8333, 0.0, 0.1297], ["C", 0.6667, 0.1667, 0.1297], ["C", 0.8333, 0.5, 0.1297], ["C", 0.0, 0.8333, 0.1297], ["C", 0.0, 0.3333, 0.1297], ["Si", 0.1667, 0.6667, 0.1729], ["Si", 0.3333, 0.0, 0.1729], ["Si", 0.1667, 0.1667, 0.1729], ["Si", 0.3333, 0.5, 0.1729], ["Si", 0.5, 0.8333, 0.1729], ["Si", 0.5, 0.3333, 0.1729], ["Si", 0.6667, 0.6667, 0.1729], ["Si", 0.8333, 0.0, 0.1729], ["Si", 0.6667, 0.1667, 0.1729], ["Si", 0.8333, 0.5, 0.1729], ["Si", 0.0, 0.8333, 0.1729], ["Si", 0.0, 0.3333, 0.1729], ["C", 1.0, 0.5, 0.1871], ["C", 0.1667, 0.8333, 0.1871], ["C", 0.0, 0.0, 0.1871], ["C", 0.1667, 0.3333, 0.1871], ["C", 0.3333, 0.6667, 0.1871], ["C", 0.3333, 0.1667, 0.1871], ["C", 0.5, 0.5, 0.1871], ["C", 0.6667, 0.8333, 0.1871], ["C", 0.5, 1.0, 0.1871], ["C", 0.6667, 0.3333, 0.1871], ["C", 0.8333, 0.6667, 0.1871], ["C", 0.8333, 0.1667, 0.1871], ["Si", 1.0, 0.5, 0.2305], ["Si", 0.1667, 0.8333, 0.2305], ["Si", 0.0, 0.0, 0.2305], ["Si", 0.1667, 0.3333, 0.2305], ["Si", 0.3333, 0.6667, 0.2305], ["Si", 0.3333, 0.1667, 0.2305], ["Si", 0.5, 0.5, 0.2305], ["Si", 0.6667, 0.8333, 0.2305], ["Si", 0.5, 1.0, 0.2305], ["Si", 0.6667, 0.3333, 0.2305], ["Si", 0.8333, 0.6667, 0.2305], ["Si", 0.8333, 0.1667, 0.2305], ["C", 0.1667, 0.6667, 0.2449], ["C", 0.3333, 0.0, 0.2449], ["C", 0.1667, 0.1667, 0.2449], ["C", 0.3333, 0.5, 0.2449], ["C", 0.5, 0.8333, 0.2449], ["C", 0.5, 0.3333, 0.2449], ["C", 0.6667, 0.6667, 0.2449], ["C", 0.8333, 0.0, 0.2449], ["C", 0.6667, 0.1667, 0.2449], ["C", 0.8333, 0.5, 0.2449], ["C", 0.0, 0.8333, 0.2449], ["C", 0.0, 0.3333, 0.2449], ["H", 0.1667, 0.6667, 0.2694], ["H", 0.3333, 0.0, 0.2694], ["H", 0.1667, 0.1667, 0.2694], ["H", 0.3333, 0.5, 0.2694], ["H", 0.5, 0.8333, 0.2694], ["H", 0.5, 0.3333, 0.2694], ["H", 0.6667, 0.6667, 0.2694], ["H", 0.8333, 0.0, 0.2694], ["H", 0.6667, 0.1667, 0.2694], ["H", 0.8333, 0.5, 0.2694], ["H", 0.0, 0.8333, 0.2694], ["H", 0.0, 0.3333, 0.2694], ["O", 0.6621, 0.1468, 0.7159], ["Ti", 0.8891, 0.2074, 0.8861], ["O", 0.5103, 0.9777, 0.6649], ["Ti", 0.3624, 0.4073, 0.7687], ["O", 0.1562, 0.1734, 0.7115], ["Sc", 0.3586, 0.3527, 0.6938], ["O", 0.6634, 0.3628, 0.8122], ["O", 0.3686, 0.2349, 0.7798], ["O", 0.5309, 0.5707, 0.9099], ["O", 0.5532, 0.5137, 0.8448], ["O", 0.8301, 0.9903, 0.7096], ["O", 0.5722, 0.5233, 0.7744], ["Ti", 0.1716, 0.0939, 0.7847], ["O", 0.5031, 0.8007, 0.8686], ["O", 0.3197, 0.1663, 0.6661], ["O", 0.513, 0.1584, 0.9129], ["Ti", 0.6894, 0.2014, 0.9374], ["Ti", 0.5061, 0.1475, 0.7351], ["O", 0.8515, 0.0457, 0.857], ["O", 0.0515, 0.422, 0.7942], ["O", 0.1929, 0.3367, 0.9622], ["O", 0.8402, 0.1723, 0.6656], ["O", 0.0188, 0.0278, 0.9614], ["O", 0.3194, 0.3281, 0.9169], ["O", 0.9643, 0.2792, 0.724], ["O", 0.2467, 0.7883, 0.8426], ["O", 0.6887, 0.0425, 0.8968], ["O", 0.2491, 0.0287, 0.8183], ["Sc", 0.8631, 0.3858, 0.8183], ["O", 0.3214, 0.6469, 0.9632], ["O", 0.4889, 0.4911, 0.6643], ["O", 0.8502, 0.044, 0.7903], ["O", 0.6807, 0.67, 0.7165], ["O", 0.1553, 0.9851, 0.7501], ["Sc", 0.6305, 0.0058, 0.7941], ["O", 0.9979, 0.9997, 0.6656], ["O", 0.8417, 0.6301, 0.7659], ["O", 0.5088, 0.5274, 0.9645], ["Ti", 0.985, 0.6544, 0.6932], ["O", 0.3601, 0.0131, 0.7128], ["Sc", 0.2587, 0.6667, 0.8038], ["Ti", 0.7024, 0.8858, 0.8773], ["O", 0.6784, 0.8416, 0.6645], ["O", 0.3291, 0.5029, 0.7997], ["O", 0.1004, 0.6575, 0.8995], ["O", 0.9857, 0.5092, 0.6656], ["Ti", 0.9596, 0.2543, 0.7681], ["O", 0.4198, 0.1731, 0.8599], ["Ti", 0.2673, 0.702, 0.878], ["Ti", 0.0069, 0.1758, 0.6946], ["Ti", 0.9, 0.963, 0.8231], ["O", 0.4999, 0.0237, 0.9614], ["O", 0.6753, 0.3301, 0.9624], ["Ti", 0.6814, 0.5318, 0.7401], ["O", 0.9618, 0.3263, 0.8518], ["O", 0.7924, 0.2377, 0.7804], ["O", 0.2679, 0.5747, 0.9112], ["Sc", 0.7144, 0.5652, 0.8129], ["O", 0.0266, 0.9216, 0.8552], ["O", 0.8086, 0.1628, 0.9621], ["O", 0.835, 0.5095, 0.7144], ["O", 0.0181, 0.5195, 0.9616], ["Sc", 0.4782, 0.1738, 0.8132], ["O", 0.5384, 0.3341, 0.7261], ["O", 0.3477, 0.8827, 0.904], ["O", 0.8447, 0.6865, 0.6641], ["O", 0.2103, 0.0564, 0.9064], ["Ti", 0.8093, 0.8151, 0.6928], ["O", 0.1535, 0.3192, 0.6659], ["Sc", 0.3278, 0.8083, 0.6955], ["O", 0.3218, 0.672, 0.6648], ["O", 0.1389, 0.7448, 0.7841], ["Sc", 0.1557, 0.3599, 0.8312], ["Sc", 0.4907, 0.6583, 0.8333], ["O", 0.908, 0.5914, 0.8278], ["Ti", 0.6828, 0.6933, 0.9383], ["O", 0.8121, 0.6652, 0.9612], ["Sc", 0.0729, 0.7976, 0.8282], ["Ti", 0.2053, 0.0977, 0.8563], ["Ti", 0.1645, 0.651, 0.9381], ["Sc", 0.8117, 0.3294, 0.6933], ["O", 0.0245, 0.1893, 0.9073], ["O", 0.0916, 0.1391, 0.8232], ["O", 0.6748, 0.3255, 0.6637], ["Ti", 0.3587, 0.4964, 0.9348], ["O", 0.2657, 0.2968, 0.8601], ["O", 0.514, 0.8531, 0.7171], ["O", 0.5909, 0.0788, 0.832], ["O", 0.7721, 0.8168, 0.9054], ["O", 0.1406, 0.2457, 0.7711], ["O", 0.3532, 0.458, 0.7312], ["Sc", 0.4599, 0.3761, 0.8799], ["Ti", 0.1454, 0.1596, 0.9324], ["O", 0.5022, 0.0736, 0.7729], ["O", 0.3133, 0.1412, 0.9617], ["Ti", 0.6487, 0.9798, 0.6946], ["O", 0.2673, 0.5695, 0.8475], ["O", 0.1611, 0.8301, 0.666], ["Ti", 0.3444, 0.0214, 0.9318], ["O", 0.72, 0.796, 0.8342], ["O", 0.8196, 0.3086, 0.9077], ["O", 0.4715, 0.7926, 0.8007], ["O", 0.1306, 0.712, 0.7209], ["Sc", 0.1724, 0.0009, 0.6983], ["O", 0.1942, 0.8284, 0.96], ["Ti", 0.0329, 0.7859, 0.7588], ["O", 0.9855, 0.8795, 0.7944], ["O", 0.9689, 0.8151, 0.7126], ["O", 0.6622, 0.8206, 0.9623], ["Sc", 0.5075, 0.0299, 0.8752]]}, "structure_after_r2scan": {"lattice_angstrom": [[9.228, 5.328, 0.0], [-9.228, 5.328, 0.0], [0.0, 0.0, 43.697]], "sites_fractional": [["Si", 0.9971, 0.502, 0.6273], ["Si", 0.1656, 0.833, 0.6273], ["Si", 0.9992, 0.0001, 0.6273], ["Si", 0.1628, 0.3321, 0.6274], ["Si", 0.3301, 0.6648, 0.6281], ["Si", 0.3317, 0.1677, 0.6285], ["Si", 0.4975, 0.4983, 0.6275], ["Si", 0.6653, 0.8319, 0.6264], ["Si", 0.5013, 0.9962, 0.6274], ["Si", 0.6641, 0.3311, 0.6274], ["Si", 0.8323, 0.6676, 0.6262], ["Si", 0.8324, 0.1669, 0.627], ["C", 0.1644, 0.6666, 0.6131], ["C", 0.334, 0.0002, 0.6145], ["C", 0.165, 0.1664, 0.6131], ["C", 0.33, 0.4985, 0.6134], ["C", 0.4983, 0.83, 0.6126], ["C", 0.4982, 0.3318, 0.6132], ["C", 0.6651, 0.6657, 0.613], ["C", 0.8328, 0.0004, 0.613], ["C", 0.6655, 0.1645, 0.613], ["C", 0.8309, 0.5, 0.6128], ["C", 0.0003, 0.8345, 0.6128], ["C", 0.9979, 0.3347, 0.6135], ["Si", 0.1661, 0.6665, 0.5698], ["Si", 0.3336, 0.0002, 0.5702], ["Si", 0.1665, 0.1667, 0.5698], ["Si", 0.3325, 0.4996, 0.57], ["Si", 0.4996, 0.8324, 0.5696], ["Si", 0.4994, 0.3327, 0.5699], ["Si", 0.6661, 0.6662, 0.5696], ["Si", 0.8333, 0.0003, 0.5696], ["Si", 0.6663, 0.1659, 0.5697], ["Si", 0.8328, 0.5001, 0.5696], ["Si", 0.0004, 0.8337, 0.5695], ["Si", 0.9997, 0.3338, 0.5698], ["C", 0.1667, 0.5, 0.5552], ["C", 0.3333, 0.8333, 0.5552], ["C", 0.1667, 1.0, 0.5552], ["C", 0.3333, 0.3333, 0.5552], ["C", 0.5, 0.6667, 0.5552], ["C", 0.5, 0.1667, 0.5552], ["C", 0.6667, 0.5, 0.5552], ["C", 0.8333, 0.8333, 0.5552], ["C", 0.6667, 1.0, 0.5552], ["C", 0.8333, 0.3333, 0.5552], ["C", 0.0, 0.6667, 0.5552], ["C", 0.0, 0.1667, 0.5552], ["Si", 0.1667, 0.5, 0.5119], ["Si", 0.3333, 0.8333, 0.5119], ["Si", 0.1667, 1.0, 0.5119], ["Si", 0.3333, 0.3333, 0.5119], ["Si", 0.5, 0.6667, 0.5119], ["Si", 0.5, 0.1667, 0.5119], ["Si", 0.6667, 0.5, 0.5119], ["Si", 0.8333, 0.8333, 0.5119], ["Si", 0.6667, 1.0, 0.5119], ["Si", 0.8333, 0.3333, 0.5119], ["Si", 0.0, 0.6667, 0.5119], ["Si", 0.0, 0.1667, 0.5119], ["C", 0.1667, 0.6667, 0.4975], ["C", 0.3333, 0.0, 0.4975], ["C", 0.1667, 0.1667, 0.4975], ["C", 0.3333, 0.5, 0.4975], ["C", 0.5, 0.8333, 0.4975], ["C", 0.5, 0.3333, 0.4975], ["C", 0.6667, 0.6667, 0.4975], ["C", 0.8333, 0.0, 0.4975], ["C", 0.6667, 0.1667, 0.4975], ["C", 0.8333, 0.5, 0.4975], ["C", 0.0, 0.8333, 0.4975], ["C", 0.0, 0.3333, 0.4975], ["Si", 0.1667, 0.6667, 0.4543], ["Si", 0.3333, 0.0, 0.4543], ["Si", 0.1667, 0.1667, 0.4543], ["Si", 0.3333, 0.5, 0.4543], ["Si", 0.5, 0.8333, 0.4543], ["Si", 0.5, 0.3333, 0.4543], ["Si", 0.6667, 0.6667, 0.4543], ["Si", 0.8333, 0.0, 0.4543], ["Si", 0.6667, 0.1667, 0.4543], ["Si", 0.8333, 0.5, 0.4543], ["Si", 0.0, 0.8333, 0.4543], ["Si", 0.0, 0.3333, 0.4543], ["C", 1.0, 0.5, 0.44], ["C", 0.1667, 0.8333, 0.44], ["C", 0.0, 0.0, 0.44], ["C", 0.1667, 0.3333, 0.44], ["C", 0.3333, 0.6667, 0.44], ["C", 0.3333, 0.1667, 0.44], ["C", 0.5, 0.5, 0.44], ["C", 0.6667, 0.8333, 0.44], ["C", 0.5, 1.0, 0.44], ["C", 0.6667, 0.3333, 0.44], ["C", 0.8333, 0.6667, 0.44], ["C", 0.8333, 0.1667, 0.44], ["Si", 1.0, 0.5, 0.3967], ["Si", 0.1667, 0.8333, 0.3967], ["Si", 0.0, 0.0, 0.3967], ["Si", 0.1667, 0.3333, 0.3967], ["Si", 0.3333, 0.6667, 0.3967], ["Si", 0.3333, 0.1667, 0.3967], ["Si", 0.5, 0.5, 0.3967], ["Si", 0.6667, 0.8333, 0.3967], ["Si", 0.5, 1.0, 0.3967], ["Si", 0.6667, 0.3333, 0.3967], ["Si", 0.8333, 0.6667, 0.3967], ["Si", 0.8333, 0.1667, 0.3967], ["C", 0.1667, 0.6667, 0.3822], ["C", 0.3333, 0.0, 0.3822], ["C", 0.1667, 0.1667, 0.3822], ["C", 0.3333, 0.5, 0.3822], ["C", 0.5, 0.8333, 0.3822], ["C", 0.5, 0.3333, 0.3822], ["C", 0.6667, 0.6667, 0.3822], ["C", 0.8333, 0.0, 0.3822], ["C", 0.6667, 0.1667, 0.3822], ["C", 0.8333, 0.5, 0.3822], ["C", 0.0, 0.8333, 0.3822], ["C", 0.0, 0.3333, 0.3822], ["H", 0.1667, 0.6667, 0.3577], ["H", 0.3333, 0.0, 0.3577], ["H", 0.1667, 0.1667, 0.3577], ["H", 0.3333, 0.5, 0.3577], ["H", 0.5, 0.8333, 0.3577], ["H", 0.5, 0.3333, 0.3577], ["H", 0.6667, 0.6667, 0.3577], ["H", 0.8333, 0.0, 0.3577], ["H", 0.6667, 0.1667, 0.3577], ["H", 0.8333, 0.5, 0.3577], ["H", 0.0, 0.8333, 0.3577], ["H", 0.0, 0.3333, 0.3577], ["Si", 0.0027, 0.5015, 0.9995], ["Si", 0.1721, 0.8327, 0.9987], ["Si", 0.0033, 0.0038, 0.9988], ["Si", 0.1714, 0.3331, 0.9998], ["Si", 0.3336, 0.664, 0.0008], ["Si", 0.331, 0.1626, 0.9996], ["Si", 0.5024, 0.5036, 0.0019], ["Si", 0.6671, 0.8324, 0.0001], ["Si", 0.5012, 0.0034, 0.9993], ["Si", 0.6689, 0.3333, 1.0], ["Si", 0.832, 0.6665, 0.9991], ["Si", 0.8304, 0.1647, 0.9995], ["C", 0.168, 0.6668, 0.0146], ["C", 0.3339, 0.999, 0.0143], ["C", 0.1682, 0.1668, 0.0147], ["C", 0.3342, 0.4996, 0.0154], ["C", 0.5006, 0.8346, 0.0133], ["C", 0.5, 0.3325, 0.0131], ["C", 0.6693, 0.6683, 0.0155], ["C", 0.8345, 0.9999, 0.0135], ["C", 0.6669, 0.167, 0.015], ["C", 0.8353, 0.5013, 0.0135], ["C", 0.0029, 0.8339, 0.0119], ["C", 0.0014, 0.3328, 0.0127], ["Si", 0.1668, 0.6669, 0.0576], ["Si", 0.3332, 0.9995, 0.0574], ["Si", 0.1669, 0.1666, 0.0576], ["Si", 0.3331, 0.4997, 0.058], ["Si", 0.5001, 0.8338, 0.0572], ["Si", 0.4996, 0.3326, 0.0572], ["Si", 0.6674, 0.6672, 0.058], ["Si", 0.8336, 0.9999, 0.0571], ["Si", 0.6664, 0.1665, 0.0577], ["Si", 0.8337, 0.5003, 0.0572], ["Si", 0.0007, 0.8334, 0.0566], ["Si", 0.0002, 0.3331, 0.0569], ["C", 0.1667, 0.5, 0.0719], ["C", 0.3333, 0.8333, 0.0719], ["C", 0.1667, 1.0, 0.0719], ["C", 0.3333, 0.3333, 0.0719], ["C", 0.5, 0.6667, 0.0719], ["C", 0.5, 0.1667, 0.0719], ["C", 0.6667, 0.5, 0.0719], ["C", 0.8333, 0.8333, 0.0719], ["C", 0.6667, 1.0, 0.0719], ["C", 0.8333, 0.3333, 0.0719], ["C", 0.0, 0.6667, 0.0719], ["C", 0.0, 0.1667, 0.0719], ["Si", 0.1667, 0.5, 0.1152], ["Si", 0.3333, 0.8333, 0.1152], ["Si", 0.1667, 1.0, 0.1152], ["Si", 0.3333, 0.3333, 0.1152], ["Si", 0.5, 0.6667, 0.1152], ["Si", 0.5, 0.1667, 0.1152], ["Si", 0.6667, 0.5, 0.1152], ["Si", 0.8333, 0.8333, 0.1152], ["Si", 0.6667, 1.0, 0.1152], ["Si", 0.8333, 0.3333, 0.1152], ["Si", 0.0, 0.6667, 0.1152], ["Si", 0.0, 0.1667, 0.1152], ["C", 0.1667, 0.6667, 0.1297], ["C", 0.3333, 0.0, 0.1297], ["C", 0.1667, 0.1667, 0.1297], ["C", 0.3333, 0.5, 0.1297], ["C", 0.5, 0.8333, 0.1297], ["C", 0.5, 0.3333, 0.1297], ["C", 0.6667, 0.6667, 0.1297], ["C", 0.8333, 0.0, 0.1297], ["C", 0.6667, 0.1667, 0.1297], ["C", 0.8333, 0.5, 0.1297], ["C", 0.0, 0.8333, 0.1297], ["C", 0.0, 0.3333, 0.1297], ["Si", 0.1667, 0.6667, 0.1729], ["Si", 0.3333, 0.0, 0.1729], ["Si", 0.1667, 0.1667, 0.1729], ["Si", 0.3333, 0.5, 0.1729], ["Si", 0.5, 0.8333, 0.1729], ["Si", 0.5, 0.3333, 0.1729], ["Si", 0.6667, 0.6667, 0.1729], ["Si", 0.8333, 0.0, 0.1729], ["Si", 0.6667, 0.1667, 0.1729], ["Si", 0.8333, 0.5, 0.1729], ["Si", 0.0, 0.8333, 0.1729], ["Si", 0.0, 0.3333, 0.1729], ["C", 1.0, 0.5, 0.1871], ["C", 0.1667, 0.8333, 0.1871], ["C", 0.0, 0.0, 0.1871], ["C", 0.1667, 0.3333, 0.1871], ["C", 0.3333, 0.6667, 0.1871], ["C", 0.3333, 0.1667, 0.1871], ["C", 0.5, 0.5, 0.1871], ["C", 0.6667, 0.8333, 0.1871], ["C", 0.5, 1.0, 0.1871], ["C", 0.6667, 0.3333, 0.1871], ["C", 0.8333, 0.6667, 0.1871], ["C", 0.8333, 0.1667, 0.1871], ["Si", 1.0, 0.5, 0.2305], ["Si", 0.1667, 0.8333, 0.2305], ["Si", 0.0, 0.0, 0.2305], ["Si", 0.1667, 0.3333, 0.2305], ["Si", 0.3333, 0.6667, 0.2305], ["Si", 0.3333, 0.1667, 0.2305], ["Si", 0.5, 0.5, 0.2305], ["Si", 0.6667, 0.8333, 0.2305], ["Si", 0.5, 1.0, 0.2305], ["Si", 0.6667, 0.3333, 0.2305], ["Si", 0.8333, 0.6667, 0.2305], ["Si", 0.8333, 0.1667, 0.2305], ["C", 0.1667, 0.6667, 0.2449], ["C", 0.3333, 0.0, 0.2449], ["C", 0.1667, 0.1667, 0.2449], ["C", 0.3333, 0.5, 0.2449], ["C", 0.5, 0.8333, 0.2449], ["C", 0.5, 0.3333, 0.2449], ["C", 0.6667, 0.6667, 0.2449], ["C", 0.8333, 0.0, 0.2449], ["C", 0.6667, 0.1667, 0.2449], ["C", 0.8333, 0.5, 0.2449], ["C", 0.0, 0.8333, 0.2449], ["C", 0.0, 0.3333, 0.2449], ["H", 0.1667, 0.6667, 0.2694], ["H", 0.3333, 0.0, 0.2694], ["H", 0.1667, 0.1667, 0.2694], ["H", 0.3333, 0.5, 0.2694], ["H", 0.5, 0.8333, 0.2694], ["H", 0.5, 0.3333, 0.2694], ["H", 0.6667, 0.6667, 0.2694], ["H", 0.8333, 0.0, 0.2694], ["H", 0.6667, 0.1667, 0.2694], ["H", 0.8333, 0.5, 0.2694], ["H", 0.0, 0.8333, 0.2694], ["H", 0.0, 0.3333, 0.2694], ["O", 0.6683, 0.1423, 0.7159], ["Ti", 0.8916, 0.2032, 0.8865], ["O", 0.5094, 0.9772, 0.665], ["Ti", 0.3698, 0.405, 0.7693], ["O", 0.1494, 0.1696, 0.7115], ["Sc", 0.3372, 0.3549, 0.6906], ["O", 0.666, 0.3573, 0.8138], ["O", 0.37, 0.2339, 0.7819], ["O", 0.5308, 0.5692, 0.9102], ["O", 0.5533, 0.5082, 0.8455], ["O", 0.8282, 0.9868, 0.7097], ["O", 0.5766, 0.5228, 0.7756], ["Ti", 0.1723, 0.0898, 0.7849], ["O", 0.5039, 0.7962, 0.8692], ["O", 0.3182, 0.1697, 0.666], ["O", 0.5157, 0.1544, 0.9132], ["Ti", 0.6914, 0.1993, 0.9381], ["Ti", 0.513, 0.1399, 0.7355], ["O", 0.8544, 0.0407, 0.8575], ["O", 0.0544, 0.4194, 0.7943], ["O", 0.1949, 0.3346, 0.9624], ["O", 0.8385, 0.1706, 0.6656], ["O", 0.0187, 0.0261, 0.9617], ["O", 0.3225, 0.3248, 0.9174], ["O", 0.9648, 0.2776, 0.7241], ["O", 0.2449, 0.7787, 0.8424], ["O", 0.6917, 0.0396, 0.8971], ["O", 0.2511, 0.0233, 0.8186], ["Sc", 0.8669, 0.3832, 0.8185], ["O", 0.3216, 0.6449, 0.9633], ["O", 0.4887, 0.4922, 0.6643], ["O", 0.8509, 0.0401, 0.791], ["O", 0.6837, 0.6691, 0.7172], ["O", 0.1598, 0.9823, 0.7505], ["Sc", 0.6313, 0.9993, 0.7946], ["O", 0.9961, 0.9984, 0.6655], ["O", 0.8469, 0.6274, 0.7666], ["O", 0.51, 0.5268, 0.9647], ["Ti", 0.9874, 0.6563, 0.6923], ["O", 0.3616, 0.015, 0.7124], ["Sc", 0.2599, 0.661, 0.8038], ["Ti", 0.7041, 0.8818, 0.8776], ["O", 0.677, 0.8385, 0.6644], ["O", 0.3301, 0.4981, 0.7999], ["O", 0.1023, 0.6547, 0.8997], ["O", 0.9858, 0.5082, 0.6656], ["Ti", 0.9627, 0.2534, 0.7681], ["O", 0.4211, 0.168, 0.8604], ["Ti", 0.2688, 0.6965, 0.8783], ["Ti", 0.9979, 0.1687, 0.6945], ["Ti", 0.9013, 0.9588, 0.823], ["O", 0.5012, 0.0229, 0.9618], ["O", 0.6768, 0.3289, 0.9625], ["Ti", 0.6881, 0.5308, 0.741], ["O", 0.9649, 0.3213, 0.8518], ["O", 0.795, 0.2338, 0.7812], ["O", 0.2688, 0.5716, 0.9113], ["Sc", 0.7148, 0.5593, 0.8141], ["O", 0.0304, 0.9168, 0.8556], ["O", 0.8081, 0.1586, 0.9625], ["O", 0.8412, 0.5135, 0.7143], ["O", 0.018, 0.5189, 0.9617], ["Sc", 0.4804, 0.1686, 0.8137], ["O", 0.5633, 0.3306, 0.7313], ["O", 0.3492, 0.8797, 0.9042], ["O", 0.8436, 0.684, 0.6641], ["O", 0.2124, 0.0522, 0.9075], ["Ti", 0.8081, 0.8103, 0.6926], ["O", 0.1504, 0.3198, 0.6656], ["Sc", 0.3281, 0.8094, 0.6949], ["O", 0.3208, 0.6699, 0.6649], ["O", 0.1416, 0.741, 0.784], ["Sc", 0.1575, 0.3546, 0.8315], ["Sc", 0.4923, 0.6542, 0.8338], ["O", 0.9096, 0.5878, 0.8282], ["Ti", 0.6843, 0.692, 0.9388], ["O", 0.8131, 0.6639, 0.9615], ["Sc", 0.0747, 0.7932, 0.8278], ["Ti", 0.2071, 0.0923, 0.8565], ["Ti", 0.1654, 0.6495, 0.9385], ["Sc", 0.8094, 0.3298, 0.6931], ["O", 0.0268, 0.1863, 0.9079], ["O", 0.0933, 0.1336, 0.8236], ["O", 0.6715, 0.3241, 0.6641], ["Ti", 0.3594, 0.4936, 0.9352], ["O", 0.2669, 0.291, 0.8604], ["O", 0.5125, 0.8507, 0.717], ["O", 0.5913, 0.0721, 0.8326], ["O", 0.7745, 0.8149, 0.9059], ["O", 0.14, 0.24, 0.7714], ["O", 0.3618, 0.4485, 0.7311], ["Sc", 0.4605, 0.3714, 0.8806], ["Ti", 0.148, 0.1563, 0.9332], ["O", 0.5035, 0.0663, 0.7736], ["O", 0.3125, 0.1384, 0.9621], ["Ti", 0.6475, 0.9756, 0.6939], ["O", 0.2705, 0.5642, 0.848], ["O", 0.1618, 0.8306, 0.6659], ["Ti", 0.3461, 0.018, 0.9325], ["O", 0.7221, 0.7916, 0.8347], ["O", 0.8236, 0.3046, 0.9083], ["O", 0.4733, 0.7876, 0.8015], ["O", 0.1325, 0.7147, 0.7211], ["Sc", 0.1752, 0.0038, 0.6976], ["O", 0.1968, 0.8275, 0.9603], ["Ti", 0.0393, 0.7827, 0.7578], ["O", 0.9886, 0.8778, 0.7945], ["O", 0.9724, 0.8178, 0.7122], ["O", 0.6633, 0.8194, 0.9625], ["Sc", 0.51, 0.0258, 0.8759]]}, "definitions": "The barrier for holes is the channel's valence edge less the insulator's, and that for electrons is the insulator's conduction edge less the channel's. By our own rule, the glass's valence edge passes over one filled level for every 20 anions, which in oxides usually puts it 0.2 to 0.7 eV under the highest, and with nitrogen can put it further. Its conduction edge passes over up to as many empty levels that are spread over fewer than ten atoms.", "run_times": ["r²SCAN and HSE06 on the channel's crystal (8 atoms): 8 s on 16 vCPUs (Intel Xeon).", "melt, quench and vibrations of the glass with PET-MAD, 6 runs (112 atoms): 1,436 to 2,249 s each on 4 vCPUs (AMD EPYC, Intel Xeon).", "r²SCAN relaxation of the glass in the DFT code, 6 runs (112 atoms): 162 to 376 s each on 16 vCPUs (AMD EPYC, Intel Xeon).", "levels of the glass in the DFT code, once with HSE06 and twice with dielectric-dependent PBE0, 6 runs (112 atoms): 349 to 673 s each on 16 vCPUs (AMD EPYC, Intel Xeon).", "melt and quench of the insulator on the channel with PET-MAD, 10 runs (278 atoms): 983 to 1,704 s each on 16 vCPUs (AMD EPYC, Intel Xeon).", "r²SCAN relaxation of the stack in the DFT code, 10 runs (374 atoms): 190 to 573 s each on 16 vCPUs (AMD EPYC, Intel Xeon)."]}